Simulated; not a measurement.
{"material": "amorphous Si₆₁B₃₉ at 2.450 g/cm³", "nominal_atomic_percent": {"B": 39.0, "Si": 61.0}, "how_its_cells_were_made": "Learned potentials (NEPs) cooled 6 melts of about 100 atoms (starting temperature 2400 to 2600 K) at 5.2 to 5.8 K/ps, at the stated density. Of several coolings of each, the amorphous one of lowest energy was annealed by the learned potential PET-MAD. The amorphous ones were 6 from NEP89. VASP, in r²SCAN+rVV10 without spin, then relaxed each glass's atoms at 0 K. Springs hindered gas molecules from forming while it was hot. The density is an input. So fast a quench leaves far more dangling bonds than a real film has, and the composition may really crystallise or unmix.", "cells": 6, "density": {"method": "It's an input.", "g_per_cm3": 2.45}, "pressure": {"method": "The static pressure at that density, in r²SCAN+rVV10 by our DFT code.", "known_error": "It was within 1.5 GPa of VASP's in 19 films. It depends on the quench, and isn't a prediction of a deposited film's stress.", "gpa": -0.3}, "thermal_conductivity": {"method": "Calculated by the harmonic theory of Allen and Feldman, in r²SCAN+rVV10 without spin, by our plane-wave PAW DFT code. That relaxed each cell's atoms again at its volume, to 0.003 eV/Å, and found its force constants by perturbation theory, at 500 eV and the k-point (¼, ¼, ¼). They were interpolated to 4×4×4 wavevectors. The long-ranged forces of the Born charges are left out in every cell, where the filled and empty levels at that k-point, which may be a defect's, lie within 0.5 eV, and the levels there are smeared by 0.05 eV. A mode's diffusivity sums its couplings to the others by the heat flux, and we gave that sum's delta function a Gaussian's standard deviation of 1.3 to 1.4 meV, which is four spacings of the lower half of the modes. The modes have Bose–Einstein statistics, and the structure is frozen at every temperature. Anharmonicity, the long free paths of sound waves, any electrons' heat and a film's interfaces are left out.", "known_error": "It failed its check, and can read far too low. For 17 films of silicon nitride, silicon and carbon at room temperature, it gave a median 0.7 of the measured value, and 0.4 to 1.0 for eight in ten. It told them apart no better than one constant does. Hydrogenated silicon came out at a third of the measured value, and a bulk diamond-like carbon at under a tenth. Three carbon films read 0.8 to 1.5 at room temperature, and 0.4 to 0.9 at 100 K.", "numerical_tests": "In tests on ten networks' cells, more k-points moved the value at 300 K by 1% or less, and the Born charges' forces by up to 3%. Twice the atoms raised silicon's by 11%. VASP's force constants, with our own sum, agreed within about 1% in one cell.", "cautions": ["Some of these results are doubtful; see the notes after them."], "at_300_k_w_per_m_k": 0.754, "its_standard_error_over_the_cells": 0.01, "by_cell_at_300_k_w_per_m_k": {"1": 0.759, "2": 0.699, "3": 0.782, "4": 0.745, "5": 0.793, "6": 0.743}, "thermal_diffusivity_at_300_k_mm2_per_s": 0.375, "by_temperature_w_per_m_k": {"100 K": 0.414, "150 K": 0.569, "200 K": 0.661, "250 K": 0.717, "300 K": 0.754, "400 K": 0.794, "500 K": 0.815, "600 K": 0.827}, "notes_on_the_results": {"cautions": ["In cell 4, halving or doubling the Gaussian changes the value at 300 K by 10%.", "In every cell, halving or doubling the Gaussian changes the value at 100 K by 13 to 19%.", "Cell 1: It had an imaginary mode of 33.3 cm⁻¹ at Γ, and was pushed along that and relaxed again."]}}, "minimum_thermal_conductivity": {"method": "Cahill and Pohl's formula, for comparison, with the speeds of sound from Voigt's averages of VASP's r²SCAN+rVV10 elastic constants. For those a learned potential proposed how the ions follow a strain.", "known_error": "For 17 films, the value at 300 K was a median 0.75 of the measured one, and 0.55 to 1.5 for eight in ten. It told them apart no better than one constant does.", "longitudinal_and_transverse_speeds_km_per_s": [8.7, 5.07], "at_300_k_w_per_m_k": 1.3, "at_high_temperature_w_per_m_k": 1.8}, "thermodynamics": {"method": "Our harmonic sums over the same r²SCAN+rVV10 modes of our DFT code, at constant volume.", "known_error": "They weren't checked against measurements. They leave out anharmonicity, expansion, the glass transition and the configurational entropy.", "heat_capacity_j_per_g_k": {"100 K": 0.275, "150 K": 0.461, "200 K": 0.613, "250 K": 0.731, "300 K": 0.82, "400 K": 0.938, "500 K": 1.01, "600 K": 1.05}, "vibrational_entropy_at_300_k_j_per_k_and_mole_of_atoms": 15.7, "zero_point_energy_mev_per_atom": 79.8}, "vibrations": {"method": "Our sums over the same harmonic r²SCAN+rVV10 modes and Allen–Feldman diffusivities of our DFT code, with the cells pooled. A participation ratio is 1 where all atoms share a mode's energy equally.", "known_error": "They weren't checked against measurements. In four cells of various glasses, VASP's wavenumbers agreed within about 5 cm⁻¹ (root mean square). So small a cell describes the lowest band poorly, and overstates a localised mode's participation ratio.", "columns": ["per cent of the modes", "their mean diffusivity in mm²/s", "per cent of the conductivity at 300 K", "their mean participation ratio at Γ"], "by_wavenumber_per_cm": {"0 to 100": [2.5, 1.67, 15.5, 0.21], "100 to 200": [17.3, 0.587, 36.8, 0.38], "200 to 300": [14.6, 0.469, 23.1, 0.39], "300 to 400": [15.4, 0.321, 15.0, 0.39], "400 to 500": [17.3, 0.17, 7.8, 0.33], "500 to 600": [9.6, 0.054, 1.2, 0.17], "600 to 700": [7.6, 0.027, 0.4, 0.11], "700 to 800": [7.0, 0.02, 0.2, 0.09], "800 to 900": [5.4, 0.012, 0.1, 0.08], "900 to 1000": [2.8, 0.008, 0.0, 0.05], "1000 to 1100": [0.4, 0.0, 0.0, 0.03], "1100 to 1200": [0.1, 0.0, 0.0, 0.02]}}, "run_times": ["r²SCAN+rVV10 relaxation, perturbation theory and Allen–Feldman sums in our DFT code, 6 runs (98 to 102 atoms): 437 to 964 s each on 16 vCPUs (AMD EPYC)."]}